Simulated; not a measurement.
{"formula": "NaFe3(CO3)4", "space_group": "R32", "property": "plasma frequency and Fermi velocity", "method": {"name": "r²SCAN+U (U = 2.5 eV on Fe)", "program": "The DFT code and BoltzTraP2 26.3.1", "known_error": "In our tests on 28 metals, its plasma frequencies missed the measured ones by 13% in the median and were mostly too high, most of all in the magnets Fe and FeSn, at 1.7 and 2.6 times the measured."}, "notes": ["BoltzTraP2 interpolated the bands from 392 irreducible k-points. The sums over the Fermi surface are at 300 K, without spin–orbit coupling, averaged over magnetic domains. The plasma frequency is Drude's, unscreened. All electrons are taken to have one mean free path λ, which isn't calculated. Correlations that make electrons heavier are left out.", "These figures depend on the U, and this method can leave a real Mott insulator metallic.", "These are the figures of the magnetic order that is given, and can change much with that order.", "The remaining notes are on the crystal's structure and ground state.", "r²SCAN+U can choose the wrong magnetic order, or give one to a crystal that really has none."], "caution": "Some of these results are doubtful; see the notes after them.", "structure": {"cell": {"a": 9.534, "c": 7.857}, "sites": [["Na", "3a", 0, 0, 0], ["Fe", "9d", 0.5407, 0, 0], ["C", "3b", 0, 0, 0.5], ["C", "9e", 0.4566, 0, 0.5], ["O", "9e", 0.5932, 0, 0.5], ["O", "9e", 0.8655, 0, 0.5], ["O", "18f", 0.0071, 0.206, 0.1879]], "relaxed_in": "r²SCAN+U (U = 2.5 eV on Fe)", "starting_structure": "a calculated one from the Alexandria database"}, "values": {"plasma_frequency_eV": 0.38, "rms_fermi_velocity_1e5_m_per_s": 0.36, "resistivity_times_mean_free_path_1e-16_ohm_m2": 132, "lowest_plasma_frequency_eV": 0.23, "highest_plasma_frequency_eV": 0.57, "resistivity_times_mean_free_path_along_best_axis_1e-16_ohm_m2": 61.3, "resistivity_times_mean_free_path_along_worst_axis_1e-16_ohm_m2": 315}, "ground_state": {"method": "r²SCAN+U", "program": "dft", "energy_above_hull_meV_per_atom": 29, "magnetic_order": "antiferromagnetic", "kind_of_order_is_decided_in_this_method": false}, "notes_on_the_results": {"notes": ["The plasma frequency is 0.23 eV in the ab plane and 0.57 along c, with a root mean square of 0.38. On their own k-mesh, these sums have 0.43 states per eV and atom at the Fermi level.", "The resistivity times λ is 315 × 10⁻¹⁶ Ω m² in the ab plane and 61.3 along c, with a harmonic mean of 132.", "A plasma frequency under 0.2 eV may be mostly the k-mesh's noise.", "The remaining notes are on the crystal's structure and ground state.", "The magnetic order is undecided, since the lowest states are too close to rank with confidence.", "The ground state's Fermi level lies about 0.2 eV above a gap of about 1.1 eV, with 4 electrons between them for every 40 atoms, and less than 0.1 eV below a gap of about 2.1 eV, with 2 holes between them for every 40 atoms. A functional without exact exchange, or a high symmetry, can spread out a carrier that the real crystal traps.", "The crystal comes out as a metal with its U, which suits insulators: a U favours moments, and an order of charges or orbitals that would open a gap can be missed."]}, "run_times": {"this_property": ["r²SCAN+U single point with band energies, 5 runs (40 atoms, 256 k-points, spin-polarised): from 3.9 min (bands at 62 k-points) to 11 min (bands at 392 k-points) on 16 vCPUs (Intel Xeon), summing to 35 min.", "BoltzTraP2, band interpolation and Boltzmann transport, 3 runs (40 atoms, 6 bands): from 2 s (62 irreducible k-points) to 2 s (392 irreducible k-points) on 4 vCPUs (AMD EPYC), summing to 6 s.", "Together these used 9.4 vCPU-hours."]}}